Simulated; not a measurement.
{"formula": "CsNa2BiBr6", "space_group": "R3", "property": "effective masses", "method": {"name": "r²SCAN+rVV10 without spin–orbit coupling or phonons, as the bare bands' conductivity masses, averaged over each edge's carriers at 300 K", "program": "The DFT code and BoltzTraP2 26.3.1"}, "notes": ["A carrier's mass is the harmonic mean over directions.", "The distance to the next band is the least at one k-point, among the states within 0.1 eV of the edge.", "Spin–orbit coupling on its heavy atoms can change the masses markedly.", "Coordinates of k are in the reciprocal axes of the conventional cell.", "The remaining notes are on the crystal's structure and ground state.", "Without spin–orbit coupling, the gap in r²SCAN+rVV10 of a compound of Pb, Bi or Po can be far wider than the real one, as it is in PbTe and Bi₂Te₃.", "With spin–orbit coupling a gap in r²SCAN+rVV10 is usually too narrow, so it needn't be nearer the real one than the gap without."], "caution": "Some of these results are doubtful; see the notes after them.", "values": {"electron_mass_mₑ": 3.3, "electron_masses_by_direction_mₑ": {"in the ab plane": 2.4, "along c": 14}, "electron_density_of_states_mass_mₑ": 3.5, "effective_density_of_conduction_states_at_300_K_per_cm3": 1.7e+20, "conduction_bottom_at": "zone-boundary point k = (0, 0, 1.5)", "distance_to_the_next_conduction_band_eV": 0.11, "hole_mass_mₑ": 5.0, "hole_masses_by_direction_mₑ": {"in the ab plane": 5.7, "along c": 3.9}, "hole_density_of_states_mass_mₑ": 9.2, "effective_density_of_valence_states_at_300_K_per_cm3": 7e+20, "valence_top_at": "near k = (0.33, −0.23, 0.09)", "distance_to_the_next_valence_band_eV": 0.2}, "structure": {"cell": {"a": 7.577, "c": 20.575}, "sites": [["Cs", "3a", 0, 0, 0], ["Na", "3a", 0, 0, 0.2132], ["Na", "3a", 0, 0, 0.7376], ["Bi", "3a", 0, 0, 0.5455], ["Br", "9b", 0.0007, 0.334, 0.4735], ["Br", "9b", 0.1232, 0.7809, 0.3021]], "relaxed_in": "r²SCAN+rVV10", "starting_structure": "a calculated one from the Alexandria database"}, "ground_state": {"method": "r²SCAN+rVV10", "program": "dft", "energy_above_hull_meV_per_atom": 43, "magnetic_order": "none"}, "notes_on_the_results": {"on_the_method": {"known_error": "We have no test on bands as narrow as its electrons' and holes', whose masses depend strongly on the functional, and whose real carriers often hop as small polarons."}}, "run_times": {"this_property": ["r²SCAN+rVV10 single point with band energies, 2 runs (10 atoms, 3×3×3 k-mesh): 10 s (bands at 1 k-point) and 18 s (bands at 35 k-points) on 4 vCPUs.", "r²SCAN+rVV10 single point with band energies, 4 runs (10 atoms, 3×3×3 k-mesh): from 7 s (bands at 86 k-points) to 32 s (bands at 320 k-points) on 16 vCPUs (AMD EPYC), summing to 62 s.", "BoltzTraP2, band interpolation and Boltzmann transport (10 atoms, 9 bands, 337 irreducible k-points): 7 s on 4 vCPUs (AMD EPYC).", "Together these used 19 vCPU-minutes."]}}